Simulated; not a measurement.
{"formula": "Mg3Al2Si3O12", "space_group": "Ia-3d", "property": "relaxed structure and ground state", "method": {"name": "revPBE", "program": "dft", "in_general": "The crystal is relaxed with density functional theory in a plane-wave PAW code, using revPBE, a GGA functional, with spin. DFT starts from a learned potential's guess (PET-MAD or PET-OMat) where that lies near the starting structure, and from the starting structure too where the guess goes far. A few collinear magnetic orders are tried wherever a moment survives, and the relaxation keeps the starting symmetry unless such an order lowers it. All this is at 0 K, for perfectly ordered crystals, without zero-point energy, spin–orbit coupling, a Hubbard U or long-range dispersion forces."}, "values": {"volume_Å3_per_atom": 9.88, "density_g_per_cm3": 3.39, "formation_energy_eV_per_atom": -2.654, "band_gap_eV": 4.89, "least_direct_gap_eV": 4.91, "magnetic_order": "none"}, "structure": {"cell": {"a": 11.65}, "sites": [["Mg", "24c", 0.125, 0, 0.25], ["Al", "16a", 0, 0, 0], ["Si", "24d", 0.375, 0, 0.25], ["O", "96h", 0.0327, 0.5495, 0.3465]], "relaxed_in": "revPBE", "starting_structure": "a measured one from the Crystallography Open Database", "before_relaxation": {"space_group": "Ia-3d", "cell": {"a": 11.454}, "sites": [["Mg", "24c", 0.125, 0, 0.25], ["Al", "16a", 0, 0, 0], ["Si", "24d", 0.375, 0, 0.25], ["O", "96h", 0.0329, 0.5503, 0.3467]]}}, "measured": ["Measured at 300 K: a = 11.454 Å (Pavese et al., American Mineralogist 80, 457, 1995; COD 9001685). The relaxed volume is 5.2% larger. In the measured cell, the relaxed fractional coordinates put every atom within 0.01 Å of its measured place."], "notes_on_the_results": {"notes": ["Relaxed Mg₃Al₂Si₃O₁₂: space group Ia-3d, 80 atoms in the primitive cell, 9.88 Å³ per atom, 3.39 g/cm³", "Neighbours: Mg has 8 O (4 at 2.23 and 4 at 2.39 Å). Al has 6 O at 1.92 Å [AlO₆ octahedron]. Si has 4 O at 1.66 Å [SiO₄ tetrahedron, angles 99 to 115°]. O has 1 Si at 1.66 Å, 1 Al at 1.92 Å (Si–O–Al 131°) and 2 Mg at 2.23 and 2.39 Å. The shortest Mg–Si distance is 2.91 Å, Mg–Al 3.26 Å, Al–Si 3.26 Å, Mg–Mg 3.57 Å and Si–Si 3.57 Å.", "Formation energy: −2.654 eV per atom, from hcp Mg (space group P6_3/mmc), fcc Al (space group Fm-3m), Si (space group Fd-3m) and O₂ molecules.", "Magnetism: no moments survive from a start with parallel spins.", "Band gap (revPBE): 4.89 eV, indirect, from H to Γ. The least direct gap is 4.91 eV, at Γ."]}, "run_times": {"this_calculation": ["The learned potential PET-MAD, first guess at the structure, which DFT may not use (80 atoms): 13 s on 4 vCPUs (Intel Xeon).", "revPBE single point, 2 runs (80 atoms): 12 s (3×3×3 k-mesh, spin-polarised) and 17 s (4×4×4 k-mesh) on 16 vCPUs (AMD EPYC).", "revPBE relaxation (80 atoms, 3×3×3 k-mesh, 7 steps): 10 s on 16 vCPUs (AMD EPYC).", "revPBE single point with band energies, 3 runs (80 atoms, 3×3×3 k-mesh): from 7 s (bands at 4 k-points) to 19 s (bands at 8 k-points) on 16 vCPUs, summing to 36 s.", "Together these used 21 vCPU-minutes."]}}